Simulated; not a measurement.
{"formula": "NbV4Ir5", "space_group": "P4/mmm", "property": "electric field gradients and quadrupole couplings", "method": {"name": "r²SCAN", "program": "dft", "known_error": "These runs use the DFT code's usual PAW data, as the ground state did."}, "notes": ["The gradients are for atoms at rest. Vzz is the tensor's principal value of largest size. A coupling is the size of eQVzz/h, for the isotope's tabulated quadrupole moment Q (Stone, IAEA, INDC(NDS)-0833, 2021). A site's number counts its element's sites in the structure's order.", "Spin–orbit coupling is left out, which can move the gradients at and beside Ir. In our tests it moved some heavy elements' by next to nothing, and Bi's in Bi₂Se₃ by over half.", "The remaining notes are on the crystal's structure and ground state.", "r²SCAN can give a metal moments that are too large, or that the real one lacks, and can choose the wrong order."], "caution": "Some of these results are doubtful; see the notes after them.", "values": {"sites": {"Nb": {"Vzz_1e21_V_per_m2": -2.81, "asymmetry": 0.04, "isotope": "93Nb", "quadrupole_coupling_size_MHz": 21.7, "highest_NQR_line_MHz": 3.62}, "V1": {"Vzz_1e21_V_per_m2": 1.0, "asymmetry": 0.78, "isotope": "51V", "quadrupole_coupling_size_MHz": 1.26, "highest_NQR_line_MHz": 0.252}, "V2": {"Vzz_1e21_V_per_m2": 0.84, "asymmetry": 0.5, "isotope": "51V", "quadrupole_coupling_size_MHz": 1.05, "highest_NQR_line_MHz": 0.22}, "Ir1": {"Vzz_1e21_V_per_m2": 6.25, "asymmetry": 0.03, "Vzz_axis": "along c", "isotope": "191Ir", "quadrupole_coupling_size_MHz": 123, "highest_NQR_line_MHz": 61.7}, "Ir2": {"Vzz_1e21_V_per_m2": 9.35, "asymmetry": 0.13, "Vzz_axis": "along c", "isotope": "191Ir", "quadrupole_coupling_size_MHz": 184, "highest_NQR_line_MHz": 92.5}, "Ir3": {"Vzz_1e21_V_per_m2": 12.0, "asymmetry": 0.08, "Vzz_axis": "along c", "isotope": "191Ir", "quadrupole_coupling_size_MHz": 237, "highest_NQR_line_MHz": 119}}}, "structure": {"cell": {"a": 2.782, "c": 18.286}, "sites": [["Nb", "1a", 0, 0, 0], ["V", "2g", 0, 0, 0.2053], ["V", "2g", 0, 0, 0.4018], ["Ir", "1d", 0.5, 0.5, 0.5], ["Ir", "2h", 0.5, 0.5, 0.112], ["Ir", "2h", 0.5, 0.5, 0.3038]], "relaxed_in": "r²SCAN", "starting_structure": "a calculated one from the Alexandria database"}, "ground_state": {"method": "r²SCAN", "program": "dft", "energy_above_hull_meV_per_atom": 50, "magnetic_order": "antiferromagnetic"}, "notes_on_the_results": {"notes": ["At Ir1, a coarser mesh of k-points changes the gradient by 7%.", "At Ir2, a coarser mesh of k-points changes the gradient by 9%.", "By Löwdin's projections in the DFT code, Ir1's d orbitals hold 7.95 electrons, and dxy + dx²−y² − (dxz + dyz)/2 − dz² is −0.06, with z along the axis of Vzz; Ir2's d orbitals hold 7.92 electrons, and dxy + dx²−y² − (dxz + dyz)/2 − dz² is −0.01, with z along the axis of Vzz; Ir3's d orbitals hold 7.96 electrons, and dxy + dx²−y² − (dxz + dyz)/2 − dz² is −0.04, with z along the axis of Vzz. These counts move charge from anions to cations, so they compare only between sites with like neighbours, and to about 0.03 electron. A positive imbalance makes Vzz more positive, but uneven p orbitals, which aren't counted, often outweigh it.", "The gradient at Ir1, Ir2 and Ir3 is less sure than the known error says.", "At Nb, V1 and V2, a coarser mesh of k-points may change the gradient by up to a quarter, or by 0.04 × 10²¹ V/m² where it is small.", "The gradients are those of the magnetic state, whose order, uneven filling of the orbitals or slight distortion can give a site a gradient or an asymmetry that the structure's symmetry forbids. Where it makes a site's atoms differ, the largest is given. Vzz runs from +6.04 to +6.25 at Ir1, from +5.72 to +9.35 at Ir2 and from +9.4 to +12.0 at Ir3. An NQR line leaves out the hyperfine field of that order, which would split it.", "The remaining notes are on the crystal's structure and ground state.", "In its magnetic order, a distortion shifts atoms by up to 0.03 Å, which is averaged out in the structure that is given."]}, "run_times": {"this_property": ["r²SCAN single point with electric field gradients (40 atoms, 216 k-points, spin-polarised): 10 min on 16 vCPUs (Intel Xeon).", "r²SCAN single point with electric field gradients on a coarser k-mesh as a check (40 atoms, 96 k-points, spin-polarised): 4.0 min on 16 vCPUs (Intel Xeon).", "r²SCAN single point (40 atoms, 256 k-points, spin-polarised): 8.1 min on 16 vCPUs (AMD EPYC).", "Together these used 5.9 vCPU-hours."]}}